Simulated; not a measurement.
{"material": "amorphous ZrO₂", "defect": "interstitial Ti", "method": "These results are calculated by density functional theory, in the hybrid HSE06 unless a key names another functional. The film is modelled by 6 periodic cells, with no surface, which were chosen from 12 for a low energy and a wide gap. First the learned potential PET-MAD-S 1.6 quenched them from the melt at about 70 K/ps, with springs to keep hot anions from pairing. r²SCAN then aged each by keeping whichever of over 100 local disturbances lowered it, and r²SCAN+rVV10 relaxed it to zero stress. Plain r²SCAN then relaxed its atoms once more. Each site is a random hollow of a cell. The film only relaxes about the defect, and isn't melted or annealed with it, so an impurity that was there during growth may be bonded otherwise. The search can move the defect by a bond or more, and to another place at each charge. Our plane-wave PAW DFT code relaxed each charge at fixed volume and spin, first in r²SCAN (500 eV) from distorted starts and from the neighbouring charges' structures, and then in HSE06 (450 eV) from the best of those, at Γ. Spin–orbit coupling and zero-point motion are left out. Charged cells have Kumagai and Oba's correction, and vertical levels that of Gake et al., both in our own code, with the film's dielectric constants from perturbation theory in r²SCAN, at Γ in one to three of its cells.", "known_error": "In our tests, mostly on vacancies, H and main-group guests in oxides and nitrides, a site's thermodynamic level in HSE06 moved by 0.05 eV in VASP at the same structures (root mean square), by 0.2 in a cell four times as large, and by 0.2 with 60% more starts, which moved a mean of six sites by 0.1. Most hardly moved, and a few by 1 eV or more. Those starts moved HSE06's vertical levels by 0.4 eV, and formation energies in both HSE06 and r²SCAN by 0.2, apart from two sites in Si₃N₄. Where we compared them, HSE06's gaps of such cells lay from about 1.5 eV under measured ones (SiO₂ and AlN) to about 1 over (Nb₂O₅), so whether a level near an edge is in a real film's gap isn't settled.", "check_against_measurements": "In HSE06, eleven vertical levels in amorphous oxides were 0.9 eV from measured absorption, photoemission and detrapping energies (root mean square), which misses our bar of 0.6, though an absorption also has the attraction that these leave out. The error in a change was 1.2 eV, against 2.1 for predicting none. HSE06's thermodynamic levels in two silicate glasses failed against redox potentials in melts: under 80% of pairs were in order, and changes were worse than predicting none. A melt compensates each charge and these cells don't, and the errors follow the defect's charge, by about 1 eV for each unit.", "definitions": "A level is the Fermi level at which two relaxed charges are equal in energy, whatever barrier lies between them. A vertical level keeps the atoms of its first charge, and has no attraction between electron and hole. Each method's edges are its own highest filled and lowest empty levels of the same cell with nothing added. They can be tail states, and they and the film's own traps can lie on the miscoordinated atoms that a fast quench leaves. U is the level at which a charge gains an electron less that at which it loses one. It is given only at sites where every carrier is on or beside the defect, and the spin on the Ti changes in both steps with no bond between anions made or broken, so its mean needn't be the difference of the mean levels. A carrier counts as spread if under about half of it lies in a sphere of 15 atoms' volume. So small a cell can't hold a shallow, hydrogen-like state. A state with no unpaired electron is spin-restricted. Each method has its own state of each charge, which is the lowest that it found, except that one with a spread carrier has to be 0.7 eV lower to count, and one with a carrier trapped elsewhere 0.5 eV. Charges that weren't tried can be lower, as the film itself can trap further carriers. A bond is any contact within 0.45 Å of the covalent radii's sum that no third atom bridges at over 80°. Formation energies have the Fermi level at the method's own valence edge, and exchange atoms with ω-Ti. They leave out what the glass itself gained, where undoing the defect shows a gain. If the Ti held all the change, its formal valence would be the charge. An atom's spin or share is that in its Voronoi cell.", "charges_tried": ["+4", "+3", "+2", "+1", "0"], "site": "2 of 6", "place_angstrom": [3.46, 2.97, 2.1], "the_host_cells_atoms_by_number_of_bonds_in_r2scan": {"O": {"2": 3, "3": 43, "4": 26}, "Zr": {"5": 1, "6": 15, "7": 16, "8": 4}}, "structure_before_relaxing_made_from_the_r2scan_host": {"lattice_angstrom": [[10.861, 0.151, -0.11], [0.15, 10.76, 0.045], [-0.113, 0.045, 11.464]], "positions_angstrom": {"O1": [0.73, 4.31, 7.29], "O2": [6.19, 6.11, 2.67], "O3": [8.78, 1.59, 7.95], "O4": [4.35, 8.71, 2.46], "O5": [4.2, 3.57, 3.59], "O6": [9.13, 3.8, 9.23], "O7": [7.6, 9.47, 9.8], "O8": [1.07, 7.69, 3.89], "O9": [5.86, 8.81, 6.15], "O10": [7.68, 1.45, 10.52], "O11": [7.83, 4.8, 4.19], "O12": [6.76, 4.52, 10.33], "O13": [4.13, 9.44, 11.27], "O14": [4.54, 1.29, 11.32], "O15": [1.92, 7.58, 10.97], "O16": [0.41, 2.26, 9.18], "O17": [2.06, 2.89, 0.31], "O18": [6.11, 3.83, 1.19], "O19": [1.89, 5.22, 5.14], "O20": [6.24, 3.5, 5.52], "O21": [0.19, 0.56, 0.43], "O22": [4.6, 7.07, 7.99], "O23": [7.41, 7.14, 4.8], "O24": [0.77, 10.2, 3.79], "O25": [3.66, 10.44, 4.67], "O26": [0.07, 10.2, 6.84], "O27": [3.08, 10.4, 7.68], "O28": [3.69, 4.33, 6.91], "O29": [3.76, 1.9, 5.94], "O30": [10.2, -0.07, 9.42], "O31": [2.92, 2.02, 8.66], "O32": [1.68, 2.32, 4.25], "O33": [6.6, 6.89, 9.81], "O34": [0.8, 1.76, 6.66], "O35": [5.22, 6.02, 5.3], "O36": [10.17, 5.62, 4.28], "O37": [10.24, 1.79, 2.98], "O38": [8.07, 9.63, 7.39], "O39": [2.84, 6.3, 2.16], "O40": [9.06, 10.29, 1.9], "O41": [8.75, 6.04, 10.92], "O42": [6.71, 9.46, 3.83], "O43": [2.85, 5.44, 9.22], "O44": [2.15, 10.86, 10.16], "O45": [7.63, 2.49, 3.04], "O46": [9.8, 7.99, 6.16], "O47": [0.65, 5.04, 10.47], "O48": [8.58, 4.92, 1.79], "O49": [0.96, 8.74, 9.03], "O50": [7.55, 6.92, 7.42], "O51": [1.6, 6.89, 7.17], "O52": [6.26, 4.65, 7.89], "O53": [5.37, 1.07, 2.92], "O54": [9.03, 4.99, 6.86], "O55": [10.57, 6.73, 1.85], "O56": [10.1, 6.87, 8.51], "O57": [10.09, 3.06, 0.39], "O58": [6.09, 0.96, 6.67], "O59": [9.24, 8.35, 3.64], "O60": [0.41, 4.04, 2.4], "O61": [6.71, 10.44, 1.16], "O62": [7.72, 7.58, 1.28], "O63": [10.16, 8.82, 0.2], "O64": [8.83, 10.87, 4.72], "O65": [4.8, 6.33, 11.43], "O66": [9.67, 2.81, 5.3], "O67": [4.3, 3.73, 10.22], "O68": [3.55, 7.81, 4.91], "O69": [1.77, 8.99, 1.58], "O70": [2.76, 0.76, 2.15], "O71": [5.67, 1.89, 8.96], "O72": [5.43, 10.08, 8.53], "Zr73": [6.92, 5.76, 0.53], "Zr74": [5.48, 7.71, 4.08], "Zr75": [2.1, 3.29, 6.04], "Zr76": [3.45, 6.35, 6.39], "Zr77": [9.7, 1.86, 10.3], "Zr78": [2.2, 3.52, 9.95], "Zr79": [5.98, 2.73, 10.94], "Zr80": [10.01, 8.99, 7.95], "Zr81": [4.66, 10.47, 6.44], "Zr82": [8.51, 6.56, 3.11], "Zr83": [-0.11, 6.03, 6.3], "Zr84": [7.44, 0.43, 2.96], "Zr85": [0.94, 1.93, 1.68], "Zr86": [8.24, 5.58, 8.99], "Zr87": [4.92, 5.52, 9.45], "Zr88": [8.14, 9.26, 0.3], "Zr89": [8.09, 9.03, 5.37], "Zr90": [9.41, 3.56, 3.41], "Zr91": [4.7, 10.61, 1.38], "Zr92": [6.38, 8.25, 8.31], "Zr93": [7.22, 0.53, 8.55], "Zr94": [1.25, 6.65, 9.27], "Zr95": [5.25, 2.88, 7.09], "Zr96": [7.05, 5.39, 6.02], "Zr97": [2.51, 9.1, 3.61], "Zr98": [10.63, 8.91, 2.32], "Zr99": [10.33, 5.08, 0.46], "Zr100": [10.6, 0.93, 4.9], "Zr101": [3.9, 0.38, 9.58], "Zr102": [9.94, 3.18, 7.4], "Zr103": [0.9, 9.53, 11.03], "Zr104": [3.56, 7.54, 0.77], "Zr105": [1.12, 0.43, 8.23], "Zr106": [6.09, 3.96, 3.24], "Zr107": [1.28, 5.77, 3.23], "Zr108": [3.61, 1.68, 3.81], "Ti109": [3.46, 2.97, 2.1]}}, "gap_in_hse06_ev": 5.35, "gap_in_r2scan_ev": 4.2, "levels": [{"charges": "+4/+3", "above_valence_edge_in_hse06_ev": 3.16, "below_conduction_edge_in_hse06_ev": 2.18, "above_valence_edge_in_r2scan_ev": 2.71}, {"charges": "+3/+2", "above_valence_edge_in_hse06_ev": 4.23, "below_conduction_edge_in_hse06_ev": 1.12, "above_valence_edge_in_r2scan_ev": 3.42}, {"charges": "+2/+1", "above_valence_edge_in_hse06_ev": 4.35, "below_conduction_edge_in_hse06_ev": 1.0, "above_valence_edge_in_r2scan_ev": 3.52, "notes_on_hse06": ["Here a carrier lies mainly on the film's atoms beyond the defect's first neighbours at charge +1, in a trap that the film has anyway or that the defect made."]}, {"charges": "+1/0", "above_valence_edge_in_hse06_ev": 4.79, "below_conduction_edge_in_hse06_ev": 0.56, "above_valence_edge_in_r2scan_ev": 3.91, "notes_on_hse06": ["Here a carrier lies mainly on the film's atoms beyond the defect's first neighbours at charge +1 and 0, in a trap that the film has anyway or that the defect made."]}], "vertical_levels": [{"from_charge": "+4", "to_charge": "+3", "above_valence_edge_in_hse06_ev": 4.3, "below_conduction_edge_in_hse06_ev": 1.05}, {"from_charge": "+3", "to_charge": "+4", "above_valence_edge_in_hse06_ev": 1.95, "below_conduction_edge_in_hse06_ev": 3.4}, {"from_charge": "+2", "to_charge": "+3", "above_valence_edge_in_hse06_ev": 3.16, "below_conduction_edge_in_hse06_ev": 2.19}], "u_by_charge_in_hse06_ev": {"+3": 1.06}, "states_in_hse06": [{"charge": "+4", "unpaired_electrons": 0, "lowest_of_the_charges_tried_at_fermi_levels": "below 3.16 eV", "formation_energy_in_r2scan_ev": -13.6, "correction_included_in_hse06_ev": 2.07, "bonds_of_the_added_Ti": "O at 1.88, O at 1.90, O at 1.91, O at 2.11, O at 2.12, O at 2.18 Å", "unpaired_electrons_tried_in_either_method": [0], "starts": {"HSE06": 1, "r²SCAN": 7}, "largest_force_ev_per_angstrom": 0.018, "relaxed_positions_of_atoms_that_moved_over_0.15_angstrom": {"O5": [4.2, 3.65, 2.87], "O7": [7.91, 9.33, 9.67], "O8": [1.23, 7.63, 3.71], "O17": [2.41, 3.27, 0.64], "O18": [5.94, 3.87, 1.13], "O20": [6.04, 3.59, 5.34], "O21": [0.34, 0.63, 0.42], "O25": [3.76, 10.54, 4.61], "O26": [-0.1, 10.21, 6.94], "O27": [3.12, 10.54, 7.64], "O31": [3.07, 2.23, 8.71], "O32": [1.9, 2.67, 4.09], "O33": [6.41, 6.91, 9.91], "O37": [10.41, 1.79, 3.06], "O39": [2.83, 5.79, 1.84], "O57": [10.3, 3.07, 0.32], "O65": [4.66, 6.12, 11.62], "O67": [4.2, 3.83, 10.62], "Zr80": [9.81, 8.96, 8.16], "Zr100": [10.49, 0.8, 5.01], "Zr101": [3.9, 0.53, 9.49], "Zr106": [6.31, 3.89, 3.21], "Ti109": [3.89, 4.35, 1.15]}}, {"charge": "+3", "unpaired_electrons": 1, "carriers": "on or beside the defect", "lowest_of_the_charges_tried_at_fermi_levels": "above 3.16 eV and below 4.23 eV", "formation_energy_in_r2scan_ev": -10.89, "correction_included_in_hse06_ev": 1.33, "bonds_of_the_added_Ti": "O at 2.04, O at 2.04, O at 2.09, O at 2.13, O at 2.14, O at 2.21 Å", "atoms_with_most_spin": [{"atom": "Ti109", "spin": 0.88}], "unpaired_electrons_tried_in_either_method": [1], "starts": {"HSE06": 1, "r²SCAN": 8}, "largest_force_ev_per_angstrom": 0.024, "relaxed_positions_of_atoms_that_moved_over_0.15_angstrom": {"O5": [4.24, 3.61, 3.03], "O7": [7.9, 9.34, 9.67], "O8": [1.2, 7.65, 3.74], "O17": [2.34, 3.17, 0.56], "O20": [6.1, 3.57, 5.39], "O26": [-0.08, 10.21, 6.93], "O31": [3.06, 2.19, 8.71], "O32": [1.86, 2.61, 4.12], "O33": [6.46, 6.91, 9.88], "O37": [10.39, 1.79, 3.04], "O39": [2.84, 5.89, 1.91], "O57": [10.25, 3.07, 0.33], "O65": [4.68, 6.17, 11.58], "O67": [4.23, 3.8, 10.56], "Zr80": [9.82, 8.97, 8.14], "Zr100": [10.5, 0.82, 4.98], "Zr106": [6.27, 3.9, 3.23], "Ti109": [3.91, 4.36, 1.1]}}, {"charge": "+2", "unpaired_electrons": 2, "carriers": "on or beside the defect", "lowest_of_the_charges_tried_at_fermi_levels": "above 4.23 eV and below 4.35 eV", "formation_energy_in_r2scan_ev": -7.47, "correction_included_in_hse06_ev": 0.75, "bonds_of_the_added_Ti": "O at 2.17, O at 2.18, O at 2.21, O at 2.23, O at 2.23, O at 2.24 Å", "atoms_with_most_spin": [{"atom": "Ti109", "spin": 1.57}], "unpaired_electrons_tried_in_either_method": [0, 2], "starts": {"HSE06": 1, "r²SCAN": 12}, "largest_force_ev_per_angstrom": 0.026, "relaxed_positions_of_atoms_that_moved_over_0.15_angstrom": {"O5": [4.28, 3.58, 3.13], "O7": [7.89, 9.35, 9.67], "O17": [2.24, 3.07, 0.5], "O26": [-0.08, 10.21, 6.93], "O31": [3.02, 2.14, 8.71], "O32": [1.86, 2.59, 4.14], "O37": [10.37, 1.79, 3.05], "O39": [2.76, 6.0, 1.93], "O65": [4.72, 6.2, 11.54], "O67": [4.27, 3.77, 10.48], "Zr80": [9.84, 8.97, 8.13], "Zr100": [10.5, 0.83, 4.98], "Zr106": [6.27, 3.91, 3.24], "Ti109": [3.95, 4.38, 1.1]}}, {"charge": "+1", "unpaired_electrons": 1, "carriers": "some trapped elsewhere in the film", "lowest_of_the_charges_tried_at_fermi_levels": "above 4.35 eV and below 4.79 eV", "formation_energy_in_r2scan_ev": -3.94, "correction_included_in_hse06_ev": 0.37, "bonds_of_the_added_Ti": "O at 2.17, O at 2.18, O at 2.19, O at 2.21, O at 2.22, O at 2.22 Å", "atoms_with_most_spin": [{"atom": "Ti109", "spin": 1.56}, {"atom": "Zr101", "spin": -0.28, "from_the_added_atom_angstrom": 5.0, "bonds": "O at 2.03, O at 2.05, O at 2.08, O at 2.14, O at 2.20, O at 2.32 Å"}, {"atom": "Zr81", "spin": -0.26, "from_the_added_atom_angstrom": 7.0, "bonds": "O at 2.02, O at 2.06, O at 2.06, O at 2.13, O at 2.29, O at 2.33 Å"}], "unpaired_electrons_tried_in_either_method": [1, 3], "starts": {"HSE06": 2, "r²SCAN": 15}, "largest_force_ev_per_angstrom": 0.011, "relaxed_positions_of_atoms_that_moved_over_0.15_angstrom": {"O2": [6.29, 6.0, 2.63], "O5": [4.27, 3.57, 3.11], "O7": [7.94, 9.31, 9.64], "O8": [1.18, 7.65, 3.76], "O13": [4.18, 9.22, 11.42], "O14": [4.6, 1.2, 11.21], "O17": [2.22, 3.07, 0.48], "O20": [6.11, 3.59, 5.41], "O26": [-0.14, 10.19, 6.91], "O31": [3.01, 2.36, 8.5], "O32": [1.86, 2.58, 4.19], "O37": [10.37, 1.8, 3.04], "O39": [2.74, 5.93, 1.95], "O65": [4.71, 6.16, 11.56], "O67": [4.24, 3.75, 10.47], "O68": [3.48, 7.91, 5.0], "O71": [5.74, 2.04, 8.93], "Zr74": [5.43, 7.85, 4.24], "Zr80": [9.79, 8.95, 8.16], "Zr100": [10.49, 0.84, 4.97], "Zr101": [3.89, 0.68, 9.26], "Zr105": [1.01, 0.33, 8.18], "Zr106": [6.26, 3.9, 3.24], "Ti109": [3.94, 4.34, 1.09]}}, {"charge": "0", "unpaired_electrons": 4, "carriers": "some trapped elsewhere in the film", "lowest_of_the_charges_tried_at_fermi_levels": "above 4.79 eV", "formation_energy_in_r2scan_ev": -0.03, "bonds_of_the_added_Ti": "O at 2.15, O at 2.16, O at 2.18, O at 2.20, O at 2.21, O at 2.23 Å", "atoms_with_most_spin": [{"atom": "Ti109", "spin": 1.54}, {"atom": "Zr87", "spin": 0.38, "from_the_added_atom_angstrom": 3.5, "bonds": "O at 2.10, O at 2.18, O at 2.19, O at 2.21, O at 2.23, O at 2.24, O at 2.33 Å"}, {"atom": "Zr95", "spin": 0.34, "from_the_added_atom_angstrom": 5.7, "bonds": "O at 2.10, O at 2.12, O at 2.13, O at 2.14, O at 2.21, O at 2.21, O at 2.55 Å"}, {"atom": "Zr101", "spin": 0.3, "from_the_added_atom_angstrom": 5.0, "bonds": "O at 2.04, O at 2.06, O at 2.08, O at 2.14, O at 2.20, O at 2.27 Å"}], "unpaired_electrons_tried_in_either_method": [0, 2, 4], "starts": {"HSE06": 2, "r²SCAN": 13}, "largest_force_ev_per_angstrom": 0.033, "relaxed_positions_of_atoms_that_moved_over_0.15_angstrom": {"O2": [6.29, 5.99, 2.63], "O5": [4.25, 3.58, 3.12], "O7": [7.94, 9.31, 9.65], "O8": [1.18, 7.68, 3.74], "O13": [4.19, 9.21, 11.42], "O14": [4.58, 1.17, 11.24], "O17": [2.2, 3.05, 0.52], "O20": [6.04, 3.65, 5.4], "O26": [-0.13, 10.2, 6.91], "O28": [3.67, 4.46, 6.82], "O31": [3.04, 2.38, 8.5], "O32": [1.85, 2.57, 4.2], "O35": [5.18, 6.17, 5.35], "O39": [2.74, 5.94, 1.95], "O58": [6.2, 1.1, 6.69], "O65": [4.71, 6.14, 11.57], "O67": [4.2, 3.72, 10.57], "O68": [3.47, 7.95, 4.99], "Zr74": [5.42, 7.89, 4.26], "Zr80": [9.78, 8.95, 8.17], "Zr81": [4.7, 10.66, 6.47], "Zr95": [5.14, 2.98, 7.18], "Zr100": [10.49, 0.85, 4.98], "Zr101": [3.9, 0.67, 9.28], "Zr105": [1.01, 0.33, 8.18], "Zr106": [6.25, 3.91, 3.27], "Ti109": [3.92, 4.34, 1.1]}}]}